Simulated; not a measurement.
{"material": "amorphous SiO₂/largely crystalline HfO₂ with an oxide layer of 50% Cs and 50% Te", "family": "dipole layers between amorphous silica and largely crystalline hafnia", "design": {"dopant": "Te", "codopant": "Cs", "share": 50}, "added_cations_1e14_per_cm2": {"Cs": 3.63, "Te": 3.63}, "method": "Learned potentials made this structure. NEP89 quenched the two films, and PET-MAD relaxed them, and then, with every mass set to 25 u, melted the middle of the stack at 5000 K, held it at 3200 K for 4.5 ps, cooled it to 1400 K in 9 ps and then to 100 K, and relaxed it. r²SCAN at 500 eV (PAW, Γ point, dipole correction) then relaxed it for up to 12 steps, towards 0.12 eV/Å. Atoms tagged 0 stayed where the potentials put them, and those tagged 2 moved as one body. The undoped stacks' and crystalline oxides' values were calculated beforehand in the DFT code, with the same PAW files. A threshold shift is the vacuum step of a blank, which is the same stack with a layer of HfO₂, less this stack's.", "check_against_measurements": "This method missed its check: for six elements, differences between mean shifts were 0.32 V off, where 0.25 was allowed and predicting no change gives 0.44. That supports a large change's direction, and not its size. The other quantities are unchecked. No measured shift was compared for Cs. No measured shift was compared for Te.", "limits": "There is no silicon channel, gate metal or fixed charge, and the layer was put at the interface by hand. The potentials have no explicit long-range electrostatics. PET-MAD's energies favour large dipoles more than r²SCAN's do, so it probably exaggerates differences between layers. The slab's free faces can set its gap. The melt's height is fixed by an assumed volume for each oxide, which the added thickness mostly repeats.", "note": "This is one small glass. Its step scatters from glass to glass by 0.6 to 1.2 V, depending on the layer, so only the mean of many is a prediction. A state's shares are as the DFT code divides it among the atoms, and another division would give other shares.", "zero_of_the_shifts": "The blank only adds HfO₂ to HfO₂, which should shift nothing, yet its vacuum step lies 0.26 ± 0.05 V from that of the stack with no layer, for an unknown cause. So the zero of these shifts is unsure by about that much, and those from the blank were mostly more negative than the measured ones.", "threshold_shift_of_all_cells_V": {"mean": -1.445, "standard_error": 0.093, "cells": 127, "mean_from_the_stack_with_no_layer": -1.183}, "r2SCAN": {"vacuum_step_hafnia_less_silica_eV": 2.351, "slab_gap_eV": 1.778, "highest_filled_state_shares": {"O": 0.81, "Si": 0.0, "Hf": 0.05, "Te": 0.14, "Cs": 0.01}, "lowest_empty_state_shares": {"O": 0.7, "Si": 0.29, "Hf": 0.0, "Te": 0.01, "Cs": 0.01}, "threshold_shift_V": -3.319, "largest_force_left_eV_per_angstrom": 1.121, "dopants": {"Cs": {"effective_coordination_number": 4.76, "oxygen_bond_angstrom": 3.04, "share_of_its_oxygens_on_Si": 0.12, "share_of_its_oxygens_on_Hf": 0.71}, "Te": {"effective_coordination_number": 3.06, "oxygen_bond_angstrom": 1.916, "share_of_its_oxygens_on_Si": 0.0, "share_of_its_oxygens_on_Hf": 0.75}}, "Si_O_Si_bridges": 48, "oxygens_on_one_Si": 0, "O_O_bonds": 0}, "structure_from_the_learned_potentials": {"cell_angstrom": [10.5, 10.5, 31.0], "elements": "O O O Si O O Si O O Si Si Si O O Si Si O Si O Si O Si Si Si O O Si O Si O O O Si Si O O Si O O Si O O Si O O O O O O O O O O Si O Si Si O O Si O O O O O O O O Si O O O O Hf Hf O O O O O O O O Hf Hf O O Hf O O O Hf O O O O Hf Hf O O O O Hf O Hf O O O Hf O Hf Hf O O O O O Hf Hf Hf O O O Hf Hf O O Hf O Hf O O O Hf O Hf O O O O Hf O Hf O O Te Cs O O O Cs Te O Cs O O Cs O Te Te O O", "tags": "011011110011110001000010000011011101011110111101000011001110011110001010212112212221211212111111112222111222212212111221122122111222221121122211111111111111111111", "positions_angstrom": [[9.99, 1.163, 5.685], [6.492, 1.454, 10.873], [4.177, 8.703, 13.186], [6.334, 0.602, 7.475], [10.068, 8.289, 9.667], [7.783, 5.286, 12.743], [8.255, 3.859, 12.156], [0.382, 9.335, 11.787], [8.33, 4.993, 8.178], [7.31, 4.896, 9.442], [0.041, 1.683, 9.558], [4.134, 8.521, 10.047], [8.24, 9.789, 11.05], [0.764, 2.661, 10.627], [10.016, 8.405, 8.066], [2.273, 7.023, 7.295], [2.165, 5.665, 6.397], [7.542, 6.636, 11.875], [5.89, 4.426, 8.761], [10.462, 2.546, 6.474], [2.137, 4.033, 8.466], [7.879, 7.685, 6.252], [3.657, 4.442, 12.15], [8.198, 4.75, 6.561], [9.816, 9.944, 7.565], [5.176, 10.099, 6.923], [4.969, 8.501, 7.145], [7.59, 0.715, 6.456], [5.919, 2.097, 12.233], [7.175, 6.272, 10.322], [8.616, 7.689, 7.689], [4.821, 3.298, 12.277], [0.792, 3.921, 11.611], [9.504, 8.756, 11.102], [2.608, 6.528, 8.82], [7.908, 3.856, 10.562], [9.007, 10.452, 6.24], [2.134, 3.943, 12.595], [3.552, 4.729, 10.568], [7.671, 0.558, 10.192], [2.659, 0.103, 12.008], [3.49, 7.952, 6.7], [4.696, 7.252, 12.544], [8.912, 7.508, 11.956], [9.0, 1.449, 9.987], [5.112, 0.828, 12.95], [8.546, 9.016, 5.488], [7.322, 2.702, 12.9], [6.987, 0.029, 8.84], [0.841, 7.789, 7.344], [8.214, 6.169, 5.718], [1.482, 3.083, 6.113], [4.226, 7.235, 11.006], [4.193, 10.119, 12.309], [6.249, 7.796, 6.407], [5.566, 3.624, 7.362], [2.313, 5.155, 9.616], [6.308, 7.361, 12.619], [0.966, 0.371, 9.759], [2.477, 4.132, 6.882], [10.492, 2.224, 8.057], [7.787, 4.043, 19.821], [4.858, 9.737, 10.876], [2.558, 8.945, 9.99], [4.106, 5.781, 13.036], [5.664, 2.043, 7.675], [4.088, 3.887, 6.734], [4.992, 8.235, 8.734], [1.636, 9.944, 10.894], [6.736, 4.058, 6.314], [1.002, 5.218, 10.619], [9.41, 3.754, 6.131], [3.621, 0.367, 23.498], [9.15, 0.548, 21.448], [2.208, 5.624, 23.983], [2.416, 3.893, 20.062], [2.455, 5.77, 21.829], [8.829, 2.125, 25.463], [8.831, 9.121, 25.464], [10.259, 5.487, 21.587], [1.093, 0.374, 23.698], [6.344, 3.876, 23.698], [0.771, 9.125, 25.51], [6.444, 5.58, 20.076], [10.125, 0.374, 25.09], [10.398, 3.833, 19.607], [10.349, 2.232, 21.63], [2.209, 9.124, 23.983], [1.534, 2.573, 17.95], [8.83, 5.626, 25.465], [2.346, 0.32, 19.852], [1.297, 2.113, 20.156], [5.142, 4.028, 19.621], [7.798, 2.106, 21.847], [7.749, 7.315, 19.986], [7.815, 0.197, 19.905], [3.841, 7.399, 21.35], [9.084, 10.484, 18.058], [8.872, 7.368, 23.506], [3.579, 9.122, 25.456], [8.873, 0.369, 23.507], [0.77, 2.125, 25.511], [1.092, 9.013, 20.008], [2.439, 9.077, 21.811], [3.989, 3.829, 21.328], [6.345, 0.376, 23.698], [3.619, 3.871, 23.5], [1.091, 3.874, 23.695], [4.872, 7.374, 25.085], [4.994, 5.629, 21.587], [7.461, 9.125, 23.991], [2.207, 2.125, 23.982], [10.167, 0.877, 19.576], [6.018, 2.124, 25.511], [7.716, 5.602, 21.871], [1.377, 10.125, 15.334], [10.199, 9.25, 21.427], [4.872, 0.373, 25.083], [10.125, 3.873, 25.089], [1.246, 5.676, 20.187], [2.478, 2.027, 21.846], [1.094, 7.373, 23.697], [6.346, 7.376, 23.7], [8.988, 3.865, 21.379], [4.872, 3.874, 25.084], [6.019, 5.624, 25.512], [5.844, 7.802, 15.979], [6.491, 8.974, 20.206], [5.21, 7.43, 19.774], [7.459, 2.125, 23.99], [3.577, 2.122, 25.453], [3.579, 5.625, 25.455], [0.772, 5.623, 25.51], [10.124, 7.373, 25.089], [5.259, 0.216, 19.536], [9.111, 7.318, 21.414], [3.621, 7.37, 23.498], [7.704, 9.075, 21.877], [10.483, 7.261, 19.911], [8.87, 3.872, 23.507], [7.46, 5.625, 23.992], [6.019, 9.126, 25.511], [3.829, 0.356, 21.343], [4.942, 2.04, 21.414], [2.468, 7.415, 19.766], [7.317, 7.364, 16.994], [3.481, 9.25, 17.396], [1.138, 5.409, 17.898], [9.897, 1.421, 16.745], [4.99, 9.165, 21.601], [4.023, 4.674, 17.099], [6.522, 1.819, 19.543], [9.875, 3.827, 12.429], [6.302, 0.197, 15.527], [9.04, 9.683, 15.851], [7.346, 9.028, 18.036], [0.385, 7.331, 15.603], [0.14, 9.268, 18.208], [10.26, 0.466, 15.131], [0.159, 3.794, 17.695], [7.298, 1.524, 17.812], [6.572, 5.934, 17.947]]}, "structure_after_r2SCAN": {"cell_angstrom": [10.5, 10.5, 31.0], "elements": "O O O Si O O Si O O Si Si Si O O Si Si O Si O Si O Si Si Si O O Si O Si O O O Si Si O O Si O O Si O O Si O O O O O O O O O O Si O Si Si O O Si O O O O O O O O Si O O O O Hf Hf O O O O O O O O Hf Hf O O Hf O O O Hf O O O O Hf Hf O O O O Hf O Hf O O O Hf O Hf Hf O O O O O Hf Hf Hf O O O Hf Hf O O Hf O Hf O O O Hf O Hf O O O O Hf O Hf O O Te Cs O O O Cs Te O Cs O O Cs O Te Te O O", "tags": "011011110011110001000010000011011101011110111101000011001110011110001010212112212221211212111111112222111222212212111221122122111222221121122211111111111111111111", "positions_angstrom": [[9.99, 1.163, 5.685], [6.512, 1.385, 10.913], [4.156, 8.526, 13.18], [6.334, 0.602, 7.475], [10.075, 8.259, 9.652], [7.808, 5.23, 12.719], [8.253, 3.8, 12.138], [0.42, 9.306, 11.752], [8.33, 4.993, 8.178], [7.31, 4.896, 9.442], [0.059, 1.652, 9.556], [4.176, 8.507, 10.089], [8.272, 9.751, 11.04], [0.786, 2.654, 10.578], [10.016, 8.405, 8.066], [2.273, 7.023, 7.295], [2.165, 5.665, 6.397], [7.574, 6.593, 11.892], [5.89, 4.426, 8.761], [10.462, 2.546, 6.474], [2.137, 4.033, 8.466], [7.879, 7.685, 6.252], [3.673, 4.335, 12.132], [8.198, 4.75, 6.561], [9.816, 9.944, 7.565], [5.176, 10.099, 6.923], [4.969, 8.501, 7.145], [7.59, 0.715, 6.456], [5.934, 1.988, 12.299], [7.205, 6.261, 10.319], [8.616, 7.689, 7.689], [4.819, 3.182, 12.261], [0.801, 3.883, 11.604], [9.537, 8.717, 11.107], [2.608, 6.528, 8.82], [7.892, 3.823, 10.536], [9.007, 10.452, 6.24], [2.148, 3.852, 12.564], [3.563, 4.659, 10.55], [7.684, 0.522, 10.209], [2.698, 0.06, 12.026], [3.49, 7.952, 6.7], [4.707, 7.147, 12.498], [8.933, 7.476, 11.942], [9.016, 1.409, 9.972], [5.188, 0.718, 13.044], [8.546, 9.016, 5.488], [7.343, 2.648, 12.902], [6.987, 0.029, 8.84], [0.841, 7.789, 7.344], [8.214, 6.169, 5.718], [1.482, 3.083, 6.113], [4.264, 7.148, 10.948], [4.202, 10.023, 12.468], [6.249, 7.796, 6.407], [5.566, 3.624, 7.362], [2.328, 5.148, 9.629], [6.313, 7.288, 12.602], [1.006, 0.355, 9.753], [2.477, 4.132, 6.882], [10.492, 2.224, 8.057], [9.876, 3.934, 19.669], [4.879, 9.665, 10.994], [2.604, 8.934, 9.986], [4.121, 5.681, 12.994], [5.664, 2.043, 7.675], [4.088, 3.887, 6.734], [4.992, 8.235, 8.734], [1.687, 9.929, 10.899], [6.736, 4.058, 6.314], [1.022, 5.199, 10.629], [9.41, 3.754, 6.131], [5.649, 0.165, 23.413], [11.143, 0.392, 21.368], [4.237, 5.422, 23.898], [4.459, 3.688, 19.954], [4.496, 5.561, 21.74], [10.857, 1.923, 25.378], [10.859, 8.919, 25.379], [12.285, 5.307, 21.526], [3.122, 0.172, 23.613], [8.373, 3.674, 23.613], [2.8, 8.923, 25.425], [8.476, 5.382, 19.957], [12.153, 0.172, 25.005], [12.445, 3.669, 19.594], [12.391, 2.002, 21.558], [4.238, 8.922, 23.898], [3.458, 2.4, 17.849], [10.858, 5.424, 25.38], [4.317, 0.126, 19.761], [3.304, 1.931, 20.066], [7.184, 3.79, 19.53], [9.815, 1.931, 21.756], [9.781, 7.118, 19.868], [9.817, -0.029, 19.782], [5.883, 7.181, 21.267], [11.063, 10.361, 17.977], [10.901, 7.166, 23.421], [5.608, 8.92, 25.371], [10.901, 0.167, 23.422], [2.799, 1.923, 25.426], [3.143, 8.789, 19.964], [4.457, 8.865, 21.701], [6.015, 3.617, 21.259], [8.374, 0.174, 23.613], [5.648, 3.669, 23.415], [3.12, 3.672, 23.61], [6.901, 7.172, 25.0], [7.033, 5.419, 21.479], [9.489, 8.923, 23.906], [4.236, 1.923, 23.898], [12.031, 0.913, 19.398], [8.047, 1.922, 25.426], [9.736, 5.412, 21.768], [3.259, 10.421, 14.867], [12.212, 9.113, 21.295], [6.9, 0.171, 24.998], [12.153, 3.671, 25.004], [3.264, 5.477, 20.139], [4.511, 1.841, 21.744], [3.122, 7.171, 23.612], [8.374, 7.174, 23.615], [10.993, 3.681, 21.294], [6.901, 3.672, 24.999], [8.048, 5.422, 25.427], [7.814, 7.747, 15.84], [8.521, 8.759, 20.118], [7.232, 7.237, 19.682], [9.488, 1.923, 23.905], [5.606, 1.92, 25.368], [5.608, 5.423, 25.37], [2.801, 5.421, 25.425], [12.153, 7.171, 25.004], [7.233, 0.039, 19.44], [11.118, 7.121, 21.328], [5.65, 7.168, 23.413], [9.721, 8.856, 21.776], [12.515, 7.073, 19.834], [10.898, 3.67, 23.422], [9.488, 5.423, 23.907], [8.047, 8.924, 25.426], [5.842, 0.171, 21.285], [6.972, 1.818, 21.326], [4.506, 7.2, 19.665], [9.258, 7.218, 16.848], [5.536, 9.282, 17.356], [3.068, 5.195, 17.815], [11.744, 1.317, 16.596], [7.009, 8.976, 21.501], [5.944, 4.333, 17.161], [8.508, 1.612, 19.421], [9.875, 3.752, 12.383], [8.26, 0.069, 15.173], [11.019, 9.554, 15.571], [9.348, 8.83, 17.914], [2.614, 7.488, 15.96], [2.144, 9.188, 18.147], [12.01, 0.524, 14.9], [2.061, 3.606, 17.699], [9.084, 1.245, 17.629], [8.51, 5.803, 17.8]]}, "run_times": ["melt and quench of 2 cells with the learned potential PET-MAD, 64 runs (162 atoms): 2,031 to 5,428 s each on 4 vCPUs (AMD EPYC, Intel Xeon).", "r²SCAN relaxation, 127 runs (162 atoms): 138 to 1,164 s each on 16 vCPUs (AMD EPYC, Intel Xeon).", "HSE06 single point, 4 runs (162 atoms): 661 to 1,314 s each on 16 vCPUs (AMD EPYC, Intel Xeon)."]}